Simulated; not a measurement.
{"title": "Diffusion of Si through hexagonal VN, by N vacancies", "series": ["Guests in hexagonal VN, on the N site", "Si in conducting nitrides, on a non-metal's site"], "method": "Plane-wave PAW DFT in our DFT code, in a neutral periodic cell of the ideal crystal, of fixed size, at 0 K, with no zero-point energy or spin–orbit coupling. The learned potential PET-OMat-S 1.0 proposed starting structures, and gives none of the values. r²SCAN relaxed them with quicker settings: a 2×2×2 k-mesh, a smearing of 0.2 eV, coarser grids, larger cores for a host's late metals, and plane waves that fade out around 390 eV. r²SCAN's energies are single points at those structures, on a 6×6×6 mesh (interpolated from a coarser one) with that cutoff at 510 eV and a search for lower electronic and magnetic states, and are extrapolated from a smearing of 0.1 eV to none. PBEsol, RPBE and optB86b-vdW gave single points on the coarse mesh, with spin only where r²SCAN has moments and with those structures stretched to each one's own lattice, and take r²SCAN's correction for the mesh. ", "search": "The potential found 13 forms and tried 73 paths between them. r²SCAN then made 17 relaxations, screened the saddles that could matter by single points, and made 10 climbing-image elastic bands, from bent starts. No saddle's vibrations were calculated. The search allows one vacancy, within 4.8 Å of the guest, and at most one host atom on a wrong site, so it leaves out clusters of vacancies. This is diffusion through the perfect lattice, while in a real film grain boundaries are often much faster.", "definitions": "The migration barrier is the highest saddle of the lowest path found on which the guest can travel without end, over the defect's lowest form. The pair has to travel as a whole, so the vacancy must also get round the guest, or leave it and come back. A binding energy is positive where the two attract. The activation energies are the highest saddle over the lone guest on its site, with and without the cost of making the vacancy, and hold at low temperature while few guests are paired. But where a vacancy costs less than the binding energy, most guests on these sites are paired in equilibrium, so the one with equilibrium vacancies counts from the pair, and equals the migration barrier. Clusters aren't allowed for. A guest that prefers another sort of site has to pay that difference too. A removed host atom goes to a reservoir at either of two limits. Each is where the host meets that pure element (body-centred cubic V; N₂ gas) or, if that comes first, where the other element's vacancies cost nothing. Each method has its own limits, which are named as in r²SCAN. These are outer bounds, which ignore antisites, the host's other compounds and any that the guest would form. A relaxation volume is by how much the defect would swell the crystal at a fixed shape (which the bulk modulus also assumes), and directions are on the conventional cell's three axes.", "known_errors": "Against measurements, the main method's activation energies with equilibrium vacancies, taken at a pure element's chemical potential or midway between the two and not at these records' narrower limits, were 51% off on average (2.25 eV, and at worst 101% too high, for Mo in MoSi₂) for 10 cases in TiC, ZrC, NbC, NiAl, MoSi₂, TiSi₂, CoSi₂ and TiN, and 9 were too high. That misses our mark for the values. The other functionals erred alike. The cell's size and the search's limits explain a part. The rest, which wasn't tested, is probably that real samples are off stoichiometry, and diffuse by clusters of defects or along boundaries. So diffusion in a real film may be many decades faster. The barrier wasn't checked apart from the other terms. In tests, a final mesh 1.6 times as dense moved 9 barriers by 0.01 eV on average (0.4% of their size, and 0.03 eV at most), and 21 vacancies' formation energies by 0.03 eV on average (1.4% of their size, and 0.13 eV at most). Cells of twice the size moved 14 barriers by 0.09 eV on average (3.0% of their size, and 0.39 eV at most), and 12 vacancies' formation energies by 0.07 eV on average (2.3% of their size, and 0.29 eV at most). VASP in our DFT code's place moved 7 barriers by 0.01 eV on average (0.3% of their size, and 0.02 eV at most), and 4 vacancies' formation energies by 0.01 eV on average (0.3% of their size, and 0.02 eV at most). The search can miss a lower path or form. Of 53 routes that a test searched again, twice as hard and with other potentials, 4 ended with a saddle or a resting form over 0.1 eV lower, and 2 with one that much higher, by up to 23% of the barrier. Binding energies are less sure in proportion. The denser mesh moved 7 of them by 0.03 eV on average (9% of their size, and 0.06 eV at most), and the larger cells moved 10 by 0.04 eV (10%, and 0.14 eV at most).", "doubts": ["Some of these results are doubtful; see the notes after them."], "host": {"name": "hexagonal VN", "structure": "WC type", "space_group": "P-6m2 (187)", "r²SCAN lattice constants, Å": [2.728, 2.728, 2.633], "r²SCAN bulk modulus, GPa": 359, "supercell": "128 sites, at least 10.53 Å from their images", "formation energy, eV per atom": {"r²SCAN": -1.35, "PBEsol": -1.38, "RPBE": -0.97, "optB86b-vdW": -1.37}, "r²SCAN mean Bader charges, e": {"V": 1.49, "N": -1.49}, "r²SCAN chemical potentials, in eV from the pure elements'": {"V-rich": {"V": 0.0, "N": -2.71}, "N-rich": {"V": -2.71, "N": 0.0}}}, "values": {"migration barrier, eV": {"r²SCAN": 3.72, "PBEsol": 3.57, "RPBE": 3.38, "optB86b-vdW": 3.52}, "vacancy's formation energy, eV": {"against pure N": {"r²SCAN": 3.87, "PBEsol": 3.91, "RPBE": 2.97, "optB86b-vdW": 3.9}, "V-rich": {"r²SCAN": 1.16, "PBEsol": 1.15, "RPBE": 1.02, "optB86b-vdW": 1.16}, "N-rich": {"r²SCAN": 3.87, "PBEsol": 3.91, "RPBE": 2.97, "optB86b-vdW": 3.9}}, "activation energy with equilibrium vacancies, eV": {"V-rich": {"r²SCAN": 4.31, "PBEsol": 4.27, "RPBE": 3.91, "optB86b-vdW": 4.22}, "N-rich": {"r²SCAN": 7.02, "PBEsol": 7.03, "RPBE": 5.85, "optB86b-vdW": 6.96}}, "binding energy of the lowest pair, eV": {"r²SCAN": 0.57, "PBEsol": 0.45, "RPBE": 0.49, "optB86b-vdW": 0.46}, "activation energy at a fixed concentration of vacancies, eV": {"r²SCAN": 3.15, "PBEsol": 3.12, "RPBE": 2.88, "optB86b-vdW": 3.06}, "r²SCAN binding energy of a pair 4.72 Å apart, partly with the quicker settings, eV": 0.12, "the path's highest hop that moves the guest": {"in which": "the guest moves 2.57 Å", "its top over the lowest pair, eV": {"r²SCAN": 1.55, "PBEsol": 1.63, "RPBE": 1.61, "optB86b-vdW": 1.61}}, "directions": "That barrier is for travel within the (0 0 1) plane or any equivalent. A vacancy that goes further than 4.8 Å from the guest wasn't tried, and might open more directions at that barrier.", "migration barrier in all three dimensions (an upper bound), eV": {"r²SCAN": 4.71, "PBEsol": 4.86, "RPBE": 4.29, "optB86b-vdW": 4.68}, "agreement": "r²SCAN, PBEsol, RPBE and optB86b-vdW put the migration barrier from 3.38 to 3.72 eV, a spread of 9% of r²SCAN's value."}, "rates": {"about": "Each is log₁₀ of a rate in s⁻¹, as ν exp(−E/kT) with that functional's energy. ν is 13 THz, the frequency in a sine-shaped well of the limiting hop's r²SCAN height, length and mass. That leaves out the entropy and the number of equivalent hops, which can add two or more decades, and an error of 0.1 eV is 0.75 decades at 400 °C.", "one pair's passages over the highest saddle": {"100 °C": {"r²SCAN": -37.1, "PBEsol": -35.1, "RPBE": -32.5, "optB86b-vdW": -34.4}, "400 °C": {"r²SCAN": -14.7, "PBEsol": -13.6, "RPBE": -12.2, "optB86b-vdW": -13.2}, "800 °C": {"r²SCAN": -4.4, "PBEsol": -3.6, "RPBE": -2.7, "optB86b-vdW": -3.4}}}, "the lowest form, in r²SCAN": {"form": "The guest is on a site of N, 0.11 Å from its centre. Empty site: N (2.5 Å from the guest).", "guest's nearest atoms' distances, Å": {"V": [2.18, 2.18, 2.18, 2.24, 2.24, 2.24], "N": [2.76, 2.76, 2.76, 2.76, 2.77, 2.77, 2.77]}, "guest's Bader charge, e": -0.45, "guest's Bader volume, Å³": 12.7, "guest's moment, μB": 0.0, "relaxation volume, Å³": 11.8, "atoms around the guest (x y z from it, Å)": "V 0.00 -1.78 1.25; V 1.55 0.89 1.25; V -1.55 0.89 1.25; V 0.00 -1.68 -1.48; V 1.45 0.84 -1.48; V -1.45 0.84 -1.48; N 0.00 0.00 -2.76; N 1.36 -2.40 -0.11; N 2.76 0.02 -0.11; N -1.36 -2.40 -0.11; N -2.76 0.02 -0.11; N -1.40 2.38 -0.11; N 1.40 2.38 -0.11; V 2.72 -1.57 1.21; V -2.72 -1.57 1.21; V 0.00 3.15 1.21; V 2.73 -1.58 -1.43; V -2.73 -1.58 -1.43; V 0.00 3.15 -1.43"}, "the highest saddle, in r²SCAN": {"on a hop in which": "an atom of N moves 2.65 Å", "that atom's nearest atoms' distances, Å": {"V": [1.88, 1.89, 2.08, 2.08, 2.25, 2.25], "N": [2.13]}, "guest's nearest atoms' distances, Å": {"V": [2.18, 2.18, 2.2, 2.2, 2.22, 2.22], "N": [2.67, 2.67, 2.74, 2.75, 2.8, 2.81, 2.82]}, "guest's Bader charge, e": -0.32, "guest's Bader volume, Å³": 12.1, "guest's moment, μB": 0.01, "relaxation volume, Å³": 14.0, "atoms around the guest (x y z from it, Å)": "V 1.51 0.78 1.37; V 1.51 0.78 -1.37; V -1.52 0.79 -1.38; V -1.52 0.79 1.38; V -0.04 -1.74 -1.38; V -0.04 -1.74 1.38; N -0.05 -0.06 2.67; N -0.05 -0.06 -2.67; N -1.45 2.32 0.00; N 2.74 -0.27 0.00; N 1.31 -2.48 0.00; N -2.81 -0.04 0.00; N -1.40 -2.45 0.00; N 2.63 1.86 0.00; V -0.09 3.11 1.33; V -0.10 3.11 -1.33; V 2.69 -1.70 -1.33; V 2.69 -1.70 1.33; V -2.78 -1.63 -1.32; V -2.78 -1.63 1.32"}, "path": {"about": "Energies here are r²SCAN's with the quicker settings, over form A, which is the lowest with the final ones. These hops can be repeated without end, and each round advances the guest by 2.36 Å along [1 -1 0] on average.", "forms": {"A": {"energy, eV": 0.0, "form": "The guest is on a site of N, 0.11 Å from its centre. Empty site: N (2.5 Å from the guest)."}, "B": {"energy, eV": 0.25, "form": "The guest is on a site of N, 0.08 Å from its centre. Empty site: N (2.7 Å from the guest)."}, "C": {"energy, eV": 0.45, "form": "The guest is on a site of N, 0.01 Å from its centre. Empty site: N (4.7 Å from the guest)."}, "D": {"energy, eV": 3.07, "form": "The guest is on a site of N, 0.11 Å from its centre. Empty or shared sites: N (2.8 Å from the guest), N (2.8 Å from the guest). An atom of N lies off the sites, 1.81 Å from the guest."}}, "hops": [{"from": "B", "to": "C", "in which": "an atom of N moves 2.65 Å", "top, eV": 3.79}, {"from": "C", "to": "B", "in which": "an atom of N moves 2.65 Å", "top, eV": 3.79}, {"from": "B", "to": "D", "in which": "an atom of N moves 1.54 Å", "top, eV": 3.25}, {"from": "D", "to": "B", "in which": "an atom of N moves 1.54 Å", "top, eV": 3.25}, {"from": "B", "to": "B", "in which": "the guest moves 2.57 Å", "top, eV": 1.61}]}, "notes_on_the_results": {"doubts": ["The final run for the highest saddle fell 0.14 eV into another electronic or magnetic state, and the atoms weren't relaxed again.", "The final run for another saddle fell 0.13 eV into another electronic or magnetic state, and the atoms weren't relaxed again.", "A host atom's hop limits the path, and atoms can take wrong sites well under its top. Cycles with two host atoms on wrong sites weren't tried, so the barrier is an upper bound."]}, "run_times": ["r²SCAN relaxation of the perfect supercell, in our DFT code (128 atoms): 50 s on 16 vCPUs (AMD EPYC).", "r²SCAN single points at the full cutoff, on the fine mesh with a search for lower electronic states, and on the coarse mesh, in our DFT code, 8 runs (127 to 128 atoms): 336 to 3,152 s each on 32 vCPUs (AMD EPYC, Intel Xeon).", "single points in PBEsol, RPBE, optB86b-vdW, in our DFT code, 4 runs (127 to 128 atoms): 97 to 23,830 s each on 8 vCPUs (AMD EPYC, Intel Xeon).", "relaxations of a reference crystal or molecule in each functional, in our DFT code, 8 runs (1 to 8 atoms): 6 to 26 s each on 8 vCPUs (AMD EPYC).", "a search for forms and paths with the learned potential PET-OMat-S 1.0, which only proposes structures (127 atoms): 1,277 s on 8 vCPUs (AMD EPYC).", "a stretch of the search for the lowest path, which is many r²SCAN relaxations and elastic bands, in our DFT code, 2 runs (127 atoms): 542 to 3,211 s each on 16 vCPUs (AMD EPYC, Intel Xeon).", "single points in HSE06, in our DFT code (127 atoms): 198 s on one H100.", "a search for single sites' forms with the learned potential PET-OMat-S 1.0, which only proposes structures, 2 runs (127 to 128 atoms): 80 to 530 s each on 4 vCPUs (AMD EPYC, Intel Xeon).", "r²SCAN relaxations of one site, in our DFT code, 2 runs (127 to 128 atoms): 49 to 100 s each on 8 vCPUs (AMD EPYC)."]}